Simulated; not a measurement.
{"title": "On δ-ZnCl₂(100), one Zn atom takes 1 acac in exchange for the surface's halide", "sort": "ligand exchange", "process": "A model of a step in thermal atomic layer etching. Materials and reagents are varied systematically, so this pair needn't be a known or workable etch.", "surface": "δ-ZnCl₂(100). The reacting atom is one of the top Zn atoms, chosen for its low coordination. It starts with 4 Cl as neighbours, of which no Cl is terminal.", "notation": "Each energy is that of its equation's right side less the left, so it's negative where energy is released. What isn't in square brackets is a gas. acac is acetylacetonate.", "series": [{"series": "On chlorides, heavier halides and chlorinated surfaces, a metal atom takes 1 acac in exchange for the surface's halide", "what_changes": "the surface", "here": "δ-ZnCl₂(100)"}, {"series": "On δ-ZnCl₂(100), one Zn atom takes 1 of an anionic ligand in exchange for the surface's halide", "what_changes": "the ligand", "here": "acac"}, {"series": "On δ-ZnCl₂(100), one Zn atom takes one acac after another", "what_changes": "their number", "here": 1}], "method": {"slab": "The slab was cut from the crystal, at r²SCAN+rVV10's lattice, as a stoichiometric and nonpolar one whose ending the learned potential PET-MAD chose. Both its sides were relaxed in r²SCAN+rVV10 before its lowest atoms were held. For this record DFT relaxed all but the 25 held atoms of the slab's 72 (Zn₂₄Cl₄₈), in a periodic cell of 14.26 by 14.26 Å at 64° (1.82 nm²) that is 30 Å high.", "dft": "Plane-wave PAW DFT in our DFT code, with a cutoff of 570 eV (around which the plane waves fade out), the Γ point alone, Gaussian smearing of 0.02 eV and a dipole correction. Each gas is one molecule in a box, at the same cutoff. Structures were converged on r²SCAN+rVV10's own forces, to 0.03 eV/Å unless a doubt says otherwise, by our optimiser, in which a learned potential only chooses the next point. Each energy is then a single point with a search for lower electronic states, magnetic ones included. The values in HSE06-D3(BJ), rev-vdW-DF2, RPBE and ωB97M-V are such single points on r²SCAN+rVV10's structures, and not those methods' own minima or saddles. RPBE has no dispersion term, so can put a state that dispersion binds, as it does a large adsorbed molecule, far too high.", "search": "Each changed surface was searched with the potential PET-MAD-S 1.6, learned from r²SCAN without spin, with D3(BJ) added, in 192 to 960 relaxations from random starts, short hot dynamics, ligands placed anew and hops of anions. Only forms in which every ligand is whole and bonded to the reacting atom, and no other metal atom has moved by over 1.6 Å, were counted. Those counts include a deeper search, from new starts and with more moves of anions, for the surface without its Zn atom and 2 Cl. The vacancy was also searched without the limit on moves. Molecules' shapes and spins were searched with the learned potential OrbMol-v2. DFT relaxed the lowest one or few of each, and its own lowest is given. A lower form may exist.", "crystal": "The bulk crystal is ZnCl₂ in the space group Pna2_1, relaxed in r²SCAN+rVV10, with a 4×3×4 mesh of k-points."}, "known_errors": ["This sort missed our check against the temperatures at which chlorosilanes and TiCl₄ begin to etch fluoride powders, which tests only an order. Over 17 cases, the energy of an atom's whole removal from one flat face in r²SCAN+rVV10 put 28 of 38 like pairs (74%) in the measured order, where the mark was 75% and chance gives 50%. Those cases rest on seven slabs, and no other ligand or sort of surface was tested.", "A search with twice the effort and another seed led DFT to a form of one of the changed surfaces over 0.1 eV lower in 11 of 46 repeated cases (by up to 1.33 eV). Those repeats were made without any deeper search. On halides, slabs with 1.5 to 2.1 times the atoms changed 12 cases' energies by 0.076 eV on average (2.1% of their mean size), and by at most 0.22. VASP, on the same structures and where it found the same total moments, changed 26 cases' energies by 0.035 eV on average (1.3% of their mean size), and by at most 0.18. A finer k-mesh changed 24 cases' energies by 0.007 eV on average (0.2% of their mean size), and by at most 0.08.", "With two or more ligands on the atom, one search alone can miss a far lower form. ", "Molecules and crystals passed our check of the changes between like cases, against measured or tabulated enthalpies, which include the vibrations that these energies lack. r²SCAN+rVV10's mean errors, with their shares of the enthalpies' mean size, were 0.17 eV (5%) for 19 sublimations of halides, 0.10 eV (9%) for 13 gaseous dimers and adducts, 0.31 eV (33%) for 9 gas reactions that each exchange two to four F for Cl (half of it from InF₃ alone) and 0.33 eV (35%) for 4 reactions that form gaseous acetylacetonates. In the first two groups its values mostly lie above the enthalpies. On r²SCAN+rVV10's structures the four shares were 4, 8, 50 and 52% in HSE06-D3(BJ); 11, 10, 39 and 46% in rev-vdW-DF2; 43, 42, 41 and 53% in RPBE; 4, 5, 35 and 24% in ωB97M-V.", "Energies are electronic ones, extrapolated to no smearing, with no zero-point, thermal or entropy terms and no spin–orbit coupling. They hold for this slab and coverage, and the slab's size wasn't varied for this case.", "These are differences between minima. No barrier was calculated, nor any decomposition of the ligands, and each gas is the one written molecule, though some would condense or form larger ones."], "values": [{"quantity": "energy to take up the last ligand from its acid", "definition": "[the starting surface] + Hacac → [the surface with 1 acac on its Zn atom and 1 Cl fewer] + HCl", "eV": {"r²SCAN+rVV10": 0.36, "HSE06-D3(BJ)": 0.45, "rev-vdW-DF2": 0.43, "RPBE": 1.03, "ωB97M-V": 0.23}, "agreement": "The 4 methods with dispersion agree on the sign, and span 0.22 eV, or 61% of r²SCAN+rVV10's value. RPBE, without dispersion, has the same sign as r²SCAN+rVV10."}, {"quantity": "energy for the atom to leave with its ligands", "definition": "[the surface with 1 acac on its Zn atom and 1 Cl fewer] → [the surface without its Zn atom and 2 Cl] + ZnCl(acac)", "eV": {"r²SCAN+rVV10": 2.29, "HSE06-D3(BJ)": 2.31, "rev-vdW-DF2": 1.98, "RPBE": 0.45, "ωB97M-V": 2.34}, "agreement": "The 4 methods with dispersion agree on the sign, and span 0.36 eV, or 16% of r²SCAN+rVV10's value. RPBE, without dispersion, has the same sign as r²SCAN+rVV10."}, {"quantity": "energy for the atom to leave as its plain halide", "definition": "[the starting surface] → [the surface without its Zn atom and 2 Cl] + ZnCl₂", "eV": {"r²SCAN+rVV10": 2.59, "HSE06-D3(BJ)": 2.62, "rev-vdW-DF2": 2.22, "RPBE": 1.17, "ωB97M-V": 2.52}, "agreement": "The 4 methods with dispersion agree on the sign, and span 0.40 eV, or 15% of r²SCAN+rVV10's value. RPBE, without dispersion, has the same sign as r²SCAN+rVV10."}, {"quantity": "energy of the whole removal from this site", "definition": "[the starting surface] + Hacac → [the surface without its Zn atom and 2 Cl] + ZnCl(acac) + HCl", "eV": {"r²SCAN+rVV10": 2.65, "HSE06-D3(BJ)": 2.75, "rev-vdW-DF2": 2.4, "RPBE": 1.48, "ωB97M-V": 2.58}, "agreement": "The 4 methods with dispersion agree on the sign, and span 0.35 eV, or 13% of r²SCAN+rVV10's value. RPBE, without dispersion, has the same sign as r²SCAN+rVV10."}, {"quantity": "energy of the vacancy's healing", "definition": "[the surface without its Zn atom and 2 Cl] → [the surface without its Zn atom and 2 Cl, with its other metal atoms free to change sites]", "eV": {"r²SCAN+rVV10": -0.78, "HSE06-D3(BJ)": -0.8, "rev-vdW-DF2": -0.72, "RPBE": -0.49, "ωB97M-V": -0.75}, "agreement": "The 4 methods with dispersion agree on the sign, and span 0.08 eV, or 10% of r²SCAN+rVV10's value. RPBE, without dispersion, has the same sign as r²SCAN+rVV10."}, {"quantity": "energy of the whole removal from the bulk crystal", "definition": "[one Zn atom's share of the bulk crystal] + Hacac → ZnCl(acac) + HCl", "eV": {"r²SCAN+rVV10": 1.68, "HSE06-D3(BJ)": 1.75, "rev-vdW-DF2": 1.49, "RPBE": 0.75, "ωB97M-V": 1.62}, "agreement": "The 4 methods with dispersion agree on the sign, and span 0.26 eV, or 15% of r²SCAN+rVV10's value. RPBE, without dispersion, has the same sign as r²SCAN+rVV10."}], "notes": ["The energies of leaving and removal are to the vacancy at the atom's own site. Adding the energy of healing gives them once its neighbours have moved."], "states": {"about": "All of these are r²SCAN+rVV10's, unless a key names another method. An atom's number is its place in the cell, and a bonded neighbour is any atom within about 1.3 times the sum of the covalent radii. A slab's gap and edges are those of the whole thin slab at its k-points, surface states and underside included, so they aren't the material's own. Where a molecule has no bound empty level, its LUMO is a state of its box. The dipole is the whole cell's, and is positive where its positive end is on top. Numbers differ from state to state. Positions are those of the reacting atom, its ligands and their bonded neighbours, or of the atoms around a vacancy, with the vacuum along +z.", "each": [{"state": "the starting surface", "formula": "Zn₂₄Cl₄₈", "bonded_neighbours_Å": {"Zn21": "Cl45 2.27, Cl48 2.27, Cl63 2.29, Cl62 2.31"}, "bonds_that_tie_it_to_the_surface_Å": {"Zn21": [2.27, 2.27, 2.29, 2.31]}, "bader_charges_e": {"Zn21": 1.19}, "gap_eV": {"r²SCAN+rVV10": 3.82, "HSE06-D3(BJ)": 4.74}, "band_edges_from_the_vacuum_eV": {"r²SCAN+rVV10": {"highest_filled": -7.2, "lowest_empty": -3.38}, "HSE06-D3(BJ)": {"highest_filled": -7.83, "lowest_empty": -3.09}}, "dipole_e_Å": 0.49, "positions_Å": "Zn21 11.65 11.70 14.50; Cl45 13.78 12.43 14.23; Cl48 10.77 11.55 12.42; Cl62 10.35 13.33 15.52; Cl63 11.75 9.76 15.71"}, {"state": "the surface with 1 acac on its Zn atom and 1 Cl fewer", "formula": "Zn₂₄C₅H₇O₂Cl₄₇", "other_starts_relaxed_by_dft_lie_higher_by_eV": [0.02, 0.08, 0.3], "bonded_neighbours_Å": {"Zn21": "O72 1.97, Cl48 2.25, Cl45 2.26, Cl62 2.37"}, "bonds_that_tie_it_to_the_surface_Å": {"Zn21": [2.25, 2.26, 2.37]}, "ligands'_bonds_to_metal_atoms_Å": ["acac: O72–Zn11 2.20, O72–Zn21 1.97, O78–Zn11 1.97"], "rise_from_its_starting_place_Å": -0.15, "bader_charges_e": {"Zn21": 1.24, "O72": -1.24, "O78": -1.21, "sum over the ligands": -0.63}, "gap_eV": {"r²SCAN+rVV10": 3.67, "HSE06-D3(BJ)": 4.66}, "band_edges_from_the_vacuum_eV": {"r²SCAN+rVV10": {"highest_filled": -6.45, "lowest_empty": -2.77}, "HSE06-D3(BJ)": {"highest_filled": -7.06, "lowest_empty": -2.4}}, "dipole_e_Å": 1.26, "positions_Å": "Zn11 12.07 7.99 14.58; Zn21 11.79 11.69 14.36; Cl45 13.89 12.50 14.12; Cl48 10.78 11.57 12.35; Cl62 10.43 13.32 15.40; O72 11.97 10.03 15.41; C73 12.09 10.10 16.72; C74 12.82 11.27 17.27; C75 11.56 9.15 17.58; C76 10.81 8.02 17.17; C77 10.01 7.26 18.18; O78 10.74 7.62 15.98; H79 13.83 11.31 16.83; H80 12.90 11.23 18.35; H81 12.33 12.21 17.00; H82 11.68 9.33 18.63; H83 10.24 7.55 19.20; H84 10.19 6.19 18.05; H85 8.95 7.43 17.98"}, {"state": "Hacac", "formula": "C₅H₈O₂", "bonded_neighbours_Å": {"H1": "O8 1.03"}, "bader_charges_e": {"H1": 0.65, "O8": -1.2}}, {"state": "HCl", "formula": "HCl", "bonded_neighbours_Å": {"H1": "Cl2 1.28"}, "bader_charges_e": {"H1": 0.29, "Cl2": -0.29}}, {"state": "the surface without its Zn atom and 2 Cl", "formula": "Zn₂₃Cl₄₆", "other_starts_relaxed_by_dft_lie_higher_by_eV": [0.04, 0.05, 0.1, 0.15, 0.31], "bonded_neighbours_Å": {"Cl47": "Zn15 2.44, Zn20 2.44, Zn19 2.46", "Cl44": "Zn15 2.26, Zn16 2.30", "Zn15": "Cl40 2.25, Cl41 2.26, Cl44 2.26, Cl47 2.44", "Zn19": "Cl57 2.24, Cl51 2.25, Cl55 2.25, Cl47 2.46", "Zn16": "Cl39 2.25, Cl60 2.26, Cl44 2.30, Cl59 2.32", "Zn11": "Cl38 2.26, Cl45 2.29, Cl58 2.29, Cl35 2.30", "Cl60": "Zn16 2.26, Zn9 2.28", "Zn9": "Cl33 2.26, Cl60 2.28, Cl42 2.30, Cl56 2.31"}, "gap_eV": {"r²SCAN+rVV10": 3.77, "HSE06-D3(BJ)": 4.7}, "dipole_e_Å": 0.41, "positions_Å": "Zn9 18.07 11.44 13.93; Zn11 4.97 19.63 13.51; Zn15 12.40 14.30 13.36; Zn16 15.79 14.43 14.36; Zn19 8.75 14.84 13.84; Cl44 13.97 13.02 14.37; Cl47 10.38 13.01 13.81; Cl60 17.35 13.09 15.32"}, {"state": "ZnCl(acac)", "formula": "ZnC₅H₇O₂Cl", "bonded_neighbours_Å": {"Zn1": "O3 1.90, O9 1.90, Cl2 2.09"}, "bader_charges_e": {"Zn1": 1.25, "Cl2": -0.61, "O3": -1.22, "O9": -1.22}, "homo_lumo_gap_eV": {"r²SCAN+rVV10": 3.9, "HSE06-D3(BJ)": 4.73}, "positions_Å": "Zn1 10.53 10.23 7.97; Cl2 11.79 11.05 6.52; O3 8.78 10.72 8.54; C4 8.15 10.08 9.46; C5 6.79 10.62 9.77; C6 8.64 8.97 10.16; C7 9.89 8.37 9.98; C8 10.26 7.18 10.81; O9 10.78 8.74 9.14; H10 6.18 10.59 8.87; H11 6.87 11.67 10.05; H12 6.29 10.07 10.56; H13 7.99 8.55 10.91; H14 10.47 6.34 10.15; H15 9.49 6.90 11.52; H16 11.19 7.40 11.34"}, {"state": "ZnCl₂", "formula": "ZnCl₂", "bonded_neighbours_Å": {"Zn1": "Cl3 2.05, Cl2 2.05"}, "bader_charges_e": {"Zn1": 1.09, "Cl3": -0.55}}, {"state": "the surface without its Zn atom and 2 Cl, with its other metal atoms free to change sites", "formula": "Zn₂₃Cl₄₆", "other_starts_relaxed_by_dft_lie_higher_by_eV": [0.44, 0.49], "bonded_neighbours_Å": {"Zn15": "Cl60 2.26, Cl59 2.27, Cl39 2.27, Cl40 2.28", "Cl60": "Zn20 2.25, Zn15 2.26", "Cl59": "Zn15 2.27, Zn19 2.27", "Zn20": "Cl60 2.25, Cl47 2.27, Cl49 2.27, Cl46 2.28", "Zn11": "Cl43 2.25, Cl45 2.27, Cl52 2.28, Cl56 2.31", "Cl45": "Zn10 2.27, Zn11 2.27", "Zn14": "Cl48 2.27, Cl38 2.28, Cl61 2.30, Cl58 2.31", "Zn10": "Cl51 2.25, Cl32 2.26, Cl45 2.27, Cl33 2.27"}, "gap_eV": {"r²SCAN+rVV10": 3.81, "HSE06-D3(BJ)": 4.74}, "dipole_e_Å": 0.57}]}, "run_times": ["r²SCAN+rVV10 relaxation in our DFT code, with the learned potential PET-MAD choosing the steps, 15 runs (69 to 85 atoms): 26 to 87 s each on 16 vCPUs (AMD EPYC, Intel Xeon).", "r²SCAN+rVV10 single point in our DFT code, with a search for lower electronic states, 15 runs (69 to 85 atoms): 45 to 243 s each on 16 vCPUs (AMD EPYC, AMD EPYC 9755, Intel Xeon, Intel Xeon 6975P-C).", "search for low forms with the learned potential PET-MAD and D3(BJ), 5 runs (69 to 85 atoms): 758 to 3,080 s each on 16 vCPUs (AMD EPYC, Intel Xeon).", "search for low forms with the learned potential PET-MAD and D3(BJ) (72 atoms): 1,075 s on 32 vCPUs (AMD EPYC).", "rev-vdW-DF2 single point in our DFT code, with a search for lower electronic states, 4 runs (69 to 85 atoms): 39 to 77 s each on 16 vCPUs (AMD EPYC, Intel Xeon).", "RPBE single point in our DFT code, with a search for lower electronic states, 4 runs (69 to 85 atoms): 20 to 52 s each on 16 vCPUs (AMD EPYC, Intel Xeon).", "HSE06-D3(BJ) single point in our DFT code, with a search for lower electronic states (72 atoms): 16 s on one H100.", "ωB97M-V single point in our DFT code, with a search for lower electronic states, 2 runs (69 to 72 atoms): 34 to 36 s each on one H200.", "HSE06-D3(BJ) single point in our DFT code, with a search for lower electronic states, 2 runs (69 to 85 atoms): 200 to 405 s each on 16 vCPUs (AMD EPYC, Intel Xeon).", "a run of our DFT code that needed more memory (85 atoms): 1,627 s on 16 vCPUs (Intel Xeon).", "ωB97M-V single point in our DFT code, with a search for lower electronic states (85 atoms): 691 s on 32 vCPUs (AMD EPYC).", "search for a molecule's low forms with the learned potential OrbMol-v2, 4 runs (2 to 16 atoms): 9 to 105 s each on 8 vCPUs (AMD EPYC).", "r²SCAN+rVV10 relaxation of a molecule in our DFT code, with the learned potential OrbMol-v2 choosing the steps, 4 runs (2 to 16 atoms): 13 to 53 s each on 16 vCPUs (AMD EPYC, Intel Xeon).", "r²SCAN+rVV10 single point of a molecule in our DFT code, with a search for lower electronic states, 3 runs (2 to 15 atoms): 37 to 48 s each on 8 vCPUs (AMD EPYC).", "rev-vdW-DF2 single point of a molecule in our DFT code, with a search for lower electronic states, 3 runs (2 to 15 atoms): 21 to 30 s each on 8 vCPUs (AMD EPYC).", "RPBE single point of a molecule in our DFT code, with a search for lower electronic states, 3 runs (2 to 15 atoms): 9 to 18 s each on 8 vCPUs (AMD EPYC).", "HSE06-D3(BJ) single point of a molecule in our DFT code, with a search for lower electronic states (15 atoms): 13 s on one H200.", "ωB97M-V single point of a molecule in our DFT code, with a search for lower electronic states (15 atoms): 21 s on one H200.", "HSE06-D3(BJ) single point of a molecule in our DFT code, with a search for lower electronic states, 2 runs (2 to 3 atoms): 17 to 24 s each on 8 vCPUs (AMD EPYC).", "ωB97M-V single point of a molecule in our DFT code, with a search for lower electronic states, 2 runs (2 to 3 atoms): 60 to 72 s each on 8 vCPUs (AMD EPYC).", "ωB97M-V single point in our DFT code, with a search for lower electronic states (69 atoms): 724 s on 16 vCPUs (AMD EPYC).", "r²SCAN+rVV10 single point of a molecule in our DFT code, with a search for lower electronic states (16 atoms): 34 s on 16 vCPUs (AMD EPYC).", "rev-vdW-DF2 single point of a molecule in our DFT code, with a search for lower electronic states (16 atoms): 37 s on 16 vCPUs (AMD EPYC).", "RPBE single point of a molecule in our DFT code, with a search for lower electronic states (16 atoms): 23 s on 16 vCPUs (Intel Xeon).", "HSE06-D3(BJ) single point of a molecule in our DFT code, with a search for lower electronic states (16 atoms): 62 s on 16 vCPUs (Intel Xeon).", "ωB97M-V single point of a molecule in our DFT code, with a search for lower electronic states (16 atoms): 234 s on 16 vCPUs (Intel Xeon).", "HSE06-D3(BJ) single point in our DFT code, with a search for lower electronic states (69 atoms): 14 s on one H200.", "r²SCAN+rVV10 single point of the bulk crystal in our DFT code, with a search for lower electronic states (12 atoms): 8 s on 16 vCPUs (AMD EPYC).", "rev-vdW-DF2 single point of the bulk crystal in our DFT code, with a search for lower electronic states (12 atoms): 7 s on 16 vCPUs (AMD EPYC).", "RPBE single point of the bulk crystal in our DFT code, with a search for lower electronic states (12 atoms): 6 s on 16 vCPUs (AMD EPYC).", "HSE06-D3(BJ) single point of the bulk crystal in our DFT code, with a search for lower electronic states (12 atoms): 15 s on one H200.", "ωB97M-V single point of the bulk crystal in our DFT code, with a search for lower electronic states (12 atoms): 20 s on one H200."]}